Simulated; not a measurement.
{"material": "amorphous ErTaO₄ on monolayer WS₂", "family": "amorphous insulators on monolayer channels", "design": {"channel": "WS2", "host": "Ta", "guest": "Er", "share": 0.5, "nitrogen": 0}, "what": "one cell of amorphous ErTaO₄", "formula": "Er16Ta16O64", "method": "Quenched from the melt with the learned potential PET-MAD, which also gave the vibrations, and relaxed with its cell in r²SCAN (our DFT code). The gap with vibrations is from one snapshot, so its difference from the gap at rest is noisy. A gap is at Γ. It passes over one filled level for every 20 anions, and up to as many empty ones that are spread over fewer than ten atoms. The optical permittivity is from r²SCAN in VASP.", "check_against_measurements": {"summary": "This method failed its check, against 20 barriers for holes by photoemission on MoS₂ and WS₂ of one or more layers. A change of insulator was 1.31 eV off (root mean square), where 0.5 was allowed and predicting no change gives 1.28. The values were 1.0 eV off, and the worst, one each of TiO₂ and ZnO, 2.5 eV. Three changes of channel on silica were 0.95 eV off, against 0.57. Six conduction edges by internal photoemission were from 0.4 eV too low to 1.4 eV too high. These figures are from before hydrogen was tethered to the anions in the melt. The channel's gap, which the barrier for electrons subtracts, is unchecked, as are the density, the permittivity and the bonds.", "properties": {}}, "known_limit": "Where our DFT code holds a lanthanide's 4f shell in the core, it uses pslibrary's PAW files with an added f projector. That projector was set by agreement with VASP, so a repeat in VASP isn't wholly independent.", "caveats": ["The learned potential treated Er as Y. DFT has Er with its 4f shell in the core, so the edges leave out any 4f levels.", "By our own rule, a cell is partly crystallised if its cations' strongest Bragg peak is over half a perfect crystal's. Glassy ones have 0.15 to 0.4 of it, and some lie between.", "The hybrid's gaps of these glasses can miss those of real films by about 2 eV either way. Silica's is 9.9 eV against a measured 8.9 (Afanas'ev and Stesmans, 2000)."], "quench_ps": 13.8, "partly_crystallised": false, "density_g_cm3": 8.118, "optical_permittivity_zz": 3.97, "gap_ev": {"r2scan": 4.09, "hse06": 5.181, "dielectric_dependent_pbe0": 5.966, "dielectric_dependent_pbe0_with_vibrations": 5.653}, "cations": {"Er": {"anions_around": 6.938, "median_bond_angstrom": 2.276}, "Ta": {"anions_around": 5.875, "median_bond_angstrom": 1.984}}, "largest_force_left_ev_angstrom": 0.163, "structure_from_learned_potential": {"lattice_angstrom": [[11.27, 0.0, 0.0], [0.0, 11.27, 0.0], [0.0, 0.0, 11.27]], "sites_fractional": [["O", 0.4083, 0.441, 0.8752], ["Ta", 0.6998, 0.9635, 0.9613], ["O", 0.4721, 0.3543, 0.6237], ["O", 0.54, 0.5834, 0.7503], ["Ta", 0.9691, 0.1412, 0.7481], ["Ta", 0.6193, 0.6629, 0.6148], ["O", 0.5876, 0.3548, 0.262], ["O", 0.2757, 0.9168, 0.9354], ["O", 0.1516, 0.4206, 0.1141], ["O", 0.1213, 0.1467, 0.6755], ["Er", 0.9615, 0.9824, 0.022], ["O", 0.192, 0.3215, 0.8657], ["Ta", 0.3975, 0.6176, 0.8509], ["O", 0.7555, 0.5029, 0.3378], ["Ta", 0.3398, 0.3737, 0.721], ["Er", 0.2514, 0.0664, 0.7965], ["Er", 0.9718, 0.2047, 0.2476], ["O", 0.5344, 0.5847, 0.4933], ["Er", 0.5929, 0.4078, 0.4705], ["O", 0.7545, 0.7455, 0.5402], ["O", 0.9264, 0.782, 0.3489], ["Er", 0.0523, 0.8647, 0.5011], ["O", 0.4706, 0.6415, 0.2242], ["O", 0.9272, 0.2895, 0.8099], ["O", 0.3411, 0.3234, 0.1317], ["O", 0.0591, 0.1863, 0.0683], ["O", 0.6346, 0.4084, 0.0258], ["O", 0.383, 0.9306, 0.4585], ["O", 0.5184, 0.1497, 0.1156], ["O", 0.7144, 0.7165, 0.7628], ["Er", 0.476, 0.284, 0.9676], ["O", 0.9091, 0.988, 0.5542], ["O", 0.7585, 0.9962, 0.3718], ["O", 0.3836, 0.2191, 0.7866], ["O", 0.6564, 0.0368, 0.5667], ["O", 0.2724, 0.8148, 0.1495], ["O", 0.4095, 0.0037, 0.6955], ["O", 0.7791, 0.4467, 0.8103], ["Ta", 0.4657, 0.2254, 0.2589], ["Ta", 0.575, 0.7428, 0.1572], ["Er", 0.3947, 0.9853, 0.0933], ["Er", 0.675, 0.5889, 0.8999], ["O", 0.8262, 0.8969, 0.8807], ["O", 0.328, 0.0993, 0.247], ["O", 0.6179, 0.9852, 0.82], ["Ta", 0.8332, 0.3822, 0.6614], ["O", 0.0967, 0.1043, 0.3794], ["Ta", 0.205, 0.7854, 0.0052], ["Ta", 0.2566, 0.041, 0.3879], ["O", 0.6796, 0.7914, 0.2855], ["O", 0.9562, 0.4579, 0.5825], ["O", 0.8348, 0.2086, 0.3802], ["O", 0.5068, 0.6643, 0.9771], ["O", 0.0365, 0.6824, 0.5437], ["O", 0.7004, 0.6147, 0.1142], ["Ta", 0.3562, 0.8581, 0.6261], ["Er", 0.8701, 0.6129, 0.4659], ["O", 0.6208, 0.2297, 0.8597], ["O", 0.0468, 0.0468, 0.862], ["O", 0.2868, 0.1477, 0.5051], ["Er", 0.5756, 0.9314, 0.4135], ["O", 0.0462, 0.8091, 0.0181], ["O", 0.2342, 0.5635, 0.3394], ["O", 0.2534, 0.6374, 0.9477], ["O", 0.307, 0.7202, 0.5255], ["O", 0.1968, 0.9078, 0.6442], ["Er", 0.1156, 0.2494, 0.5146], ["O", 0.7107, 0.2722, 0.5876], ["O", 0.9281, 0.2297, 0.5896], ["O", 0.5411, 0.8134, 0.591], ["O", 0.1839, 0.8841, 0.366], ["O", 0.8357, 0.3557, 0.141], ["O", 0.301, 0.1447, 0.9923], ["Ta", 0.8026, 0.118, 0.515], ["O", 0.7873, 0.1, 0.007], ["Er", 0.7511, 0.8964, 0.6922], ["O", 0.3754, 0.763, 0.7671], ["Ta", 0.8321, 0.8895, 0.2667], ["O", 0.3681, 0.3422, 0.3499], ["O", 0.1105, 0.3394, 0.3322], ["O", 0.7312, 0.5067, 0.5864], ["O", 0.5326, 0.1355, 0.3744], ["Ta", 0.1929, 0.277, 0.0209], ["Er", 0.3323, 0.7481, 0.332], ["Ta", 0.7089, 0.4528, 0.1844], ["Er", 0.5541, 0.1494, 0.7004], ["O", 0.4747, 0.8704, 0.2463], ["Er", 0.7766, 0.2904, 0.948], ["O", 0.8135, 0.0876, 0.7248], ["O", 0.7928, 0.8755, 0.101], ["O", 0.5642, 0.8841, 0.041], ["O", 0.9424, 0.0102, 0.2158], ["Er", 0.1912, 0.5728, 0.5557], ["O", 0.2234, 0.3806, 0.5977], ["Ta", 0.2383, 0.4164, 0.2613], ["O", 0.2965, 0.5466, 0.7201]]}, "structure_after_r2scan": {"lattice_angstrom": [[11.003, 0.068, -0.222], [0.068, 11.167, 0.257], [-0.222, 0.257, 10.99]], "sites_fractional": [["O", 0.4134, 0.4356, 0.887], ["Ta", 0.6987, 0.9959, 0.9673], ["O", 0.466, 0.4138, 0.6068], ["O", 0.5288, 0.5944, 0.7613], ["Ta", 0.9522, 0.107, 0.7287], ["Ta", 0.6195, 0.6583, 0.6286], ["O", 0.5872, 0.361, 0.2528], ["O", 0.2901, 0.9464, 0.9433], ["O", 0.1554, 0.4317, 0.1017], ["O", 0.1078, 0.1419, 0.6687], ["Er", 0.9794, 0.9872, 0.0156], ["O", 0.1978, 0.3118, 0.8553], ["Ta", 0.3816, 0.6072, 0.868], ["O", 0.76, 0.504, 0.3355], ["Ta", 0.3469, 0.3825, 0.712], ["Er", 0.2524, 0.0986, 0.8072], ["Er", 0.9698, 0.1813, 0.2409], ["O", 0.5343, 0.649, 0.4697], ["Er", 0.5656, 0.4581, 0.4342], ["O", 0.7426, 0.7617, 0.5372], ["O", 0.9241, 0.7692, 0.343], ["Er", 0.0344, 0.8781, 0.479], ["O", 0.4686, 0.6166, 0.2298], ["O", 0.9208, 0.2668, 0.7919], ["O", 0.3448, 0.3243, 0.1426], ["O", 0.0729, 0.1836, 0.0707], ["O", 0.6491, 0.3884, 0.0151], ["O", 0.4012, 0.9202, 0.4665], ["O", 0.5251, 0.1515, 0.1448], ["O", 0.7379, 0.6972, 0.7676], ["Er", 0.4891, 0.2725, 0.9804], ["O", 0.9194, 0.9766, 0.6142], ["O", 0.748, 0.9714, 0.3513], ["O", 0.414, 0.229, 0.7789], ["O", 0.6577, 0.0073, 0.5636], ["O", 0.2844, 0.81, 0.1379], ["O", 0.3937, 0.9969, 0.7167], ["O", 0.7562, 0.4218, 0.7993], ["Ta", 0.4652, 0.2247, 0.2812], ["Ta", 0.56, 0.727, 0.1515], ["Er", 0.3962, 0.9896, 0.1137], ["Er", 0.6748, 0.569, 0.9038], ["O", 0.8489, 0.9913, 0.8512], ["O", 0.3402, 0.0952, 0.2777], ["O", 0.6289, 0.9468, 0.8178], ["Ta", 0.8182, 0.3605, 0.6504], ["O", 0.0874, 0.0913, 0.3992], ["Ta", 0.2255, 0.7946, 0.9803], ["Ta", 0.2568, 0.0316, 0.4239], ["O", 0.6914, 0.7602, 0.2639], ["O", 0.9438, 0.4494, 0.5763], ["O", 0.8163, 0.194, 0.3461], ["O", 0.5099, 0.6746, 0.9803], ["O", 0.0228, 0.6968, 0.554], ["O", 0.7004, 0.5962, 0.1036], ["Ta", 0.3549, 0.8519, 0.6378], ["Er", 0.8596, 0.6183, 0.4708], ["O", 0.6279, 0.1563, 0.9082], ["O", 0.0657, 0.0577, 0.8611], ["O", 0.2908, 0.1628, 0.5135], ["Er", 0.5957, 0.8693, 0.428], ["O", 0.0627, 0.8142, 0.9831], ["O", 0.2203, 0.5655, 0.3471], ["O", 0.2633, 0.6227, 0.9835], ["O", 0.3012, 0.7143, 0.5431], ["O", 0.2029, 0.9332, 0.5848], ["Er", 0.102, 0.2551, 0.5133], ["O", 0.6951, 0.3168, 0.5202], ["O", 0.9098, 0.2179, 0.5614], ["O", 0.5319, 0.8122, 0.6342], ["O", 0.1865, 0.8787, 0.3555], ["O", 0.8598, 0.3511, 0.136], ["O", 0.3191, 0.1579, 0.0], ["Ta", 0.7421, 0.1512, 0.4895], ["O", 0.8165, 0.1082, 0.0483], ["Er", 0.7662, 0.8823, 0.6984], ["O", 0.3176, 0.7661, 0.7985], ["Ta", 0.8293, 0.8769, 0.2456], ["O", 0.3829, 0.3639, 0.3584], ["O", 0.1176, 0.3253, 0.3195], ["O", 0.7152, 0.5209, 0.5817], ["O", 0.5675, 0.1656, 0.4086], ["Ta", 0.1988, 0.2845, 0.0212], ["Er", 0.3283, 0.7444, 0.3412], ["Ta", 0.7242, 0.4395, 0.1837], ["Er", 0.5578, 0.1039, 0.7164], ["O", 0.4792, 0.8485, 0.2547], ["Er", 0.8002, 0.2795, 0.9509], ["O", 0.7479, 0.1704, 0.6835], ["O", 0.8064, 0.875, 0.0659], ["O", 0.5706, 0.9135, 0.0536], ["O", 0.9597, 0.9863, 0.2187], ["Er", 0.1716, 0.5779, 0.5598], ["O", 0.2154, 0.3845, 0.596], ["Ta", 0.2374, 0.4237, 0.2604], ["O", 0.2796, 0.5472, 0.7327]]}, "run_times": ["r²SCAN and HSE06 on the channel in our DFT code, 2 runs (3 to 12 atoms): 22 to 28 s each on 16 vCPUs (AMD EPYC, Intel Xeon).", "melt, quench and vibrations of the glass with PET-MAD, 6 runs (96 atoms): 819 to 1,031 s each on 4 vCPUs (Intel Xeon).", "r²SCAN relaxation of the glass in our DFT code, 6 runs (96 atoms): 144 to 791 s each on 16 vCPUs (AMD EPYC, Intel Xeon).", "levels of the glass in our DFT code, once with HSE06 and twice with dielectric-dependent PBE0, 6 runs (96 atoms): 209 to 1,172 s each on 16 vCPUs (AMD EPYC, Intel Xeon).", "melt and quench of the film with PET-MAD, 16 runs (120 atoms): 681 to 2,093 s each on 4 vCPUs (AMD EPYC, Intel Xeon).", "relaxation of the sheet on the film with PET-MAD and D3, 16 runs (156 atoms): 253 to 636 s each on 4 vCPUs (AMD EPYC, Intel Xeon).", "r²SCAN+rVV10 relaxation of the stack in our DFT code, 16 runs (156 atoms): 68 to 209 s each on 16 vCPUs (AMD EPYC, Intel Xeon)."]}